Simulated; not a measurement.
{"formula": "Ba2ZrSe4", "space_group": "I4/mmm", "property": "point defect", "of": {"defect": "Zr vacancy"}, "method": {"name": "r²SCAN+rVV10 supercell at one k-point, searched from several starting structures in PBEsol, corrected for its size, and set against HSE06's band edges", "program": "VASP 6.6.1, with our DFT code for the band edges and the permittivity, and pydefect 0.10.1 for the correction"}, "notes": ["Charges from +2 to −4 were calculated, in a supercell of 56 atoms whose images lie 10.3 Å apart. There, at one mean-value k-point, away from Γ, VASP relaxed 45 defect structures with PBEsol, and then, with r²SCAN+rVV10, the best at each charge that the defect held. A relaxation stops, often at its first step in the second functional, once it is predicted to gain under 4 meV more in the first or 8 meV in the second, and that gain is counted. One that runs out of steps may have up to 50 meV left. The size correction (after Kumagai and Oba) uses a static permittivity of 19 to 67 by axis."], "caution": "Some of these results are doubtful; see the notes after them.", "structure": {"cell": {"a": 5.169, "c": 16.373}, "sites": [["Ba", "4e", 0, 0, 0.359], ["Zr", "2a", 0, 0, 0], ["Se", "4c", 0, 0.5, 0], ["Se", "4e", 0, 0, 0.1652]], "relaxed_in": "r²SCAN+rVV10", "starting_structure": "a calculated one, made by putting other elements into a structure from the Materials Project or the Crystallography Open Database and relaxing it with the learned potential PET-OMat"}, "values": {"stable_charges": null, "transition_levels": null, "formation_energy_with_fermi_level_at_valence_band_top_eV": null, "formation_energy_with_fermi_level_in_mid_gap_eV": null}, "ground_state": {"method": "r²SCAN+rVV10", "program": "our DFT code", "energy_above_hull_meV_per_atom": 47, "magnetic_order": "none"}, "notes_on_the_results": {"notes": ["The band edges are HSE06's, by our DFT code, 0.9 eV apart. Aligned by the mean electrostatic potential, HSE06's valence-band top lies 0.26 eV below r²SCAN+rVV10's, and its conduction-band bottom 0.10 eV above r²SCAN+rVV10's, whose gap is 0.54 eV with the supercell's settings. Unless it is said below, a deep level stays put while those edges move, so its depth changes by that edge's shift.", "The defect's levels aren't settled, since at a charge of −2 and −3 the whole cell rearranged. Started from the same rearrangement, the perfect supercell falls by 0.28 eV in PBEsol, so at the search's rough settings the crystal itself isn't stable.", "The study goes on without counting those runs of the defect, so none of the numbers below is settled. Started from the distortion around one of the defect's states, the perfect supercell falls by 0.20 eV in PBEsol, and each state's energy may hold a gain of that kind. As the Fermi level rises through the gap, the defect's charge goes from +2 to 0. (+2/0) lies 0.66 eV above the valence-band top and 0.24 eV below the conduction-band bottom. It takes more than one electron at once (negative U), and there the charge +1 lies 0.16 eV higher with its electron self-trapped (and its self-interaction taken out).", "At a charge of 0, one Se atom nearby moves 2.0 Å, into the empty site, and then has 4 Se at 2.48 to 2.78 Å. At a charge of +2, one Se atom nearby moves 1.7 Å, and then has 2 Se at 2.34 to 2.40 Å, while one other Se atom moves 1.2 Å towards the site, and 4 atoms have between them formed 3 Se–Se bonds of 2.34 to 2.40 Å.", "Formation energy, not settled: 1.03 eV with the Fermi level in mid-gap (0.13 eV at the valence-band top and 1.45 eV at the conduction-band bottom), under the conditions of growth that favour the defect most, with a chemical potential, counted from the element at 0 K, of −4.75 eV for Zr, in equilibrium with solid BaZrSe₃ from the Materials Project and solid BaSe₃ from the Materials Project. Under the conditions that favour it least, it costs 3.34 eV more. These energies put the crystal 47 meV per atom above its competing phases of other formulas, so it is taken as level with them, which narrows the chemical potentials' range or fixes them.", "At a charge of 0, −1, −2 and −3 at least one starting structure didn't settle, or rearranged the whole cell, and is left out. At a charge of −2 or above, the vacancy's holes can bond the anions around it in many ways. So further starting structures brought those anions together, or moved one towards the empty site. The most promising new structures, if any, were also relaxed in r²SCAN+rVV10, and count where it finds them clearly lower. A still lower one isn't ruled out.", "These further numbers aren't settled. States at a charge of −2 and −3 aren't counted, since the whole cell rearranged. If they are counted, then by r²SCAN+rVV10's own states, at +2, +1, 0, −1, −2, −3 and −4, without the trapped one, the uncounted state at a charge of −2 misses being stable by 0.04 eV, and the uncounted state at a charge of −3 misses being stable by 0.16 eV. A rearranged cell's energy may include the 0.28 eV that the perfect supercell gains too. The distortion that traps the electron costs 0.55 eV, so that its light would peak at 0.27 eV.", "At a charge of 0 it has in effect become Se on Zr's site beside a vacancy of Se. No barrier to that change was calculated, so a plain vacancy may persist, with other levels. Only the nearest neighbours are listed, so longer bonds may be left out.", "The remaining notes are on the crystal's structure and ground state.", "At its size, the gap in r²SCAN+rVV10 is typically 20 to 40% too narrow, by our tests, and can be under half the real one."], "on_the_method": {"known_error": "This sort of defect wasn't checked systematically, but donors' levels deeper than 0.1 eV were 0.4 eV from measured ones on average, and anion vacancies' 0.6 eV; formation energies were 0.5 eV off for Schottky and Frenkel pairs, nearly all in halides, and a like calculation of neutral oxygen vacancies was 0.8 eV off."}}, "run_times": {"this_property": ["Our DFT code, r²SCAN single point, 2 runs (7 atoms): 11 s (75 k-points) and 12 s (200 k-points) on 4 vCPUs (AMD EPYC).", "Our DFT code, r²SCAN single point with band energies, 4 runs (7 atoms, 100 k-points): from 8 s (bands at 14 k-points) to 15 s (bands at 61 k-points) on 4 vCPUs (AMD EPYC), summing to 41 s.", "Our DFT code, HSE06 single point with band energies (7 atoms, 64 k-points, bands at 2 k-points): 57 s on 16 vCPUs (Intel Xeon).", "Our DFT code, r²SCAN single point with band energies (7 atoms, 147 k-points, bands at 4 k-points): 6 s on 4 vCPUs (Intel Xeon).", "Our DFT code, r²SCAN DFPT Γ-point phonons, permittivity and Born charges with their ground state (7 atoms, 200 k-points, 600-point k-mesh for the density and further k-points of its own for the field's response): 2.4 min on 16 vCPUs (Intel Xeon).", "Our DFT code, r²SCAN DFPT Γ-point phonons with their ground state (7 atoms, 800 k-points): 2.4 min on 16 vCPUs (Intel Xeon).", "pydefect, finite-size charge corrections, 49 runs: 2 to 6 s each on 4 vCPUs, summing to 1.9 min.", "Its runs, timed or not, include those on the perfect crystal, and any on an element, but not those behind its hull of competing phases."]}}